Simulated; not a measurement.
{"formula": "AuPa(PO4)2", "space_group": "C2/m", "property": "Bader charges", "method": {"name": "r²SCAN, with Bader's analysis of the density", "program": "our DFT code", "known_error": "In our tests on over 100 crystals, our DFT code's and VASP's mean charges of an element differed by 0.01 e in the median, and by about 0.3 e at most, in perchlorates, where our DFT code's match a calculation with all the electrons."}, "notes": ["Sites are numbered by element in the order of the structure's list, and are given only where an element's atoms differ by 0.05 e or more.", "A Bader charge is not an oxidation state: in a salt it's usually smaller, and in an alloy it also counts how the atoms share the space.", "Our own script averages the atoms' charges, and gives any maximum of the density on a bond between two like atoms of a non-metal or metalloid to those atoms.", "The values leave out spin–orbit coupling.", "The remaining notes are on the crystal's structure and ground state.", "Few compounds of Pa have been made, so a missing competing phase is likelier than usual.", "Where empty 5f levels set the gap, that in r²SCAN can be far narrower than a hybrid functional's, and we haven't tested it against measurement.", "With spin–orbit coupling a gap in r²SCAN is usually too narrow, so it needn't be nearer the real one than the gap without."], "values": {"mean_charges_e": {"Au": 0.54, "Pa": 3.18, "P": 3.89, "O": -1.44}, "charges_of_unlike_sites_e": {"O1": -1.46, "O2": -1.4, "O3": -1.45}, "mean_basin_volumes_Å3": {"Au": 32.6, "Pa": 15.9, "P": 2.9, "O": 17.2}}, "structure": {"cell": {"a": 9.501, "b": 5.637, "c": 8.388, "beta": 105.58}, "sites": [["Au", "2a", 0, 0, 0], ["Pa", "2c", 0, 0, 0.5], ["P", "4i", 0.2925, 0, 0.2849], ["O", "4i", 0.1843, 0, 0.3948], ["O", "4i", 0.2168, 0, 0.1031], ["O", "8j", 0.1082, 0.2793, 0.666]], "relaxed_in": "r²SCAN", "starting_structure": "a calculated one from the Alexandria database"}, "ground_state": {"method": "r²SCAN", "program": "our DFT code", "energy_above_hull_meV_per_atom": 17, "magnetic_order": "none"}, "notes_on_the_results": {"notes": ["The basins leave out 11% of the cell, where the density is under 0.001 electrons per bohr³."]}, "run_times": {"this_property": ["Our DFT code, r²SCAN single point with Bader charges (12 atoms, 192 k-points): 50 s on 4 vCPUs (Intel Xeon)."]}}